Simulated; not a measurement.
{"formula": "Ba3CeNp2O9", "space_group": "P-3m1", "property": "band gap", "method": {"name": "HSE06, without phonons or spin–orbit coupling", "program": "dft", "known_error": "We have no test on such magnets, and in our tests on four magnetic dioxides of actinides HSE06 missed the measured gap by 0.3 eV on average."}, "notes": ["Whether the gap is direct is judged in the zone of the magnetic cell, which is twice as large as the crystal's primitive cell and folds its bands.", "Spin–orbit coupling, which is left out, splits a partly filled f shell, and may change this gap markedly.", "The remaining notes are on the crystal's structure and ground state.", "A partly filled 5f shell has several states in r²SCAN, and a calculation can end in one that is up to 0.1 eV per atom above the lowest, with another gap and another ranking of the magnetic orders.", "The ground state's moments on neptunium are the spins alone, without the orbital moments that spin–orbit coupling brings. The real moments on neptunium, and their order, may be quite different, or they may vanish.", "r²SCAN puts the filled 5f levels of neptunium too high and the empty ones too low, so the real gap may be much wider than r²SCAN's, as it was by 1.5 to 2 eV in our tests of three dioxides.", "r²SCAN can choose the wrong magnetic order, or give one to a crystal that really has none."], "caution": "The crystal's structure or ground state is in some doubt; see the notes after the results.", "values": {"band_gap_eV": 2.31, "gap_type": "indirect, but nearly direct", "least_direct_gap_eV": 2.33, "band_gap_with_spin_orbit_eV": null}, "structure": {"cell": {"a": 6.275, "c": 7.685}, "sites": [["Ba", "1a", 0, 0, 0], ["Ba", "2d", "1/3", "2/3", 0.3357], ["Ce", "1b", 0, 0, 0.5], ["Np", "2d", "1/3", "2/3", 0.8342], ["O", "3e", 0.5, 0, 0], ["O", "6i", 0.1678, 0.8322, 0.6676]], "relaxed_in": "r²SCAN", "starting_structure": "a calculated one from the Alexandria database"}, "ground_state": {"method": "r²SCAN", "program": "dft", "energy_above_hull_meV_per_atom": 40, "band_gap_eV": 0.43, "band_gap_with_spin_orbit_eV": 0.32, "magnetic_order": "antiferromagnetic", "kind_of_order_is_decided_in_this_method": false}, "notes_on_the_results": {"notes": ["HSE06 with spin–orbit coupling isn't set up here for magnets. The change that the coupling makes in r²SCAN would leave a gap of 2.20 eV, but what it does to this partly filled shell there needn't hold in HSE06.", "The remaining notes are on the crystal's structure and ground state.", "A run with spin–orbit coupling can settle in several states, so it was started both afresh and from the saved density of a run without the coupling. The start from the density gives the values with the coupling, since it ended 130 meV per Np atom below the fresh start, which had a gap of 0.26 eV. These starts can't rule out a still lower state. Each run that read the density was on the DFT code, and its time includes a repeat of the run that saved it.", "The magnetic order is undecided, since the states that were compared may fill their orbitals differently."]}, "run_times": {"this_property": ["HSE06 single point with band energies (30 atoms, 18 k-points, bands at 6 k-points, spin-polarised): 50 min on 16 vCPUs (Intel Xeon).", "HSE06 single point with band energies (30 atoms, 18 k-points, bands at 6 k-points, spin-polarised): 11 min on 32 vCPUs (Intel Xeon).", "PBEsol+U single point, 2 runs (30 atoms, 8 k-points, spin-polarised): 75 s to 3.3 min each on 4 vCPUs (Intel Xeon).", "PBEsol+U search for the lowest filling of the orbitals (30 atoms, 8 k-points, spin-polarised, light settings): 6.8 min on 4 vCPUs (Intel Xeon).", "Together these used 20 vCPU-hours."]}}